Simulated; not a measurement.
{"formula": "MnSn3(PO4)4", "space_group": "Pm", "property": "band gap", "method": {"name": "HSE06, without phonons or spin–orbit coupling, but for the values that name the coupling", "program": "dft", "known_error": "In our tests on eight chalcogenides of divalent manganese, HSE06 missed the measured gap by 0.3 eV on average, and was about 1 eV too narrow in the one oxide."}, "notes": ["Whether the gap is direct is judged in the zone of the magnetic cell, which is twice as large as the crystal's primitive cell and folds its bands.", "That is with the moments along c, and is only an estimate, since a magnet's band edges may be other states in the two methods.", "The remaining notes are on the crystal's structure and ground state.", "r²SCAN+U can choose the wrong magnetic order, or give one to a crystal that really has none."], "values": {"band_gap_eV": 2.16, "gap_type": "indirect, but nearly direct", "least_direct_gap_eV": 2.17, "band_gap_with_spin_orbit_eV": 2.16, "sizes_of_the_largest_moments_within_atomic_spheres_μB": {"Mn": 4.23}}, "structure": {"cell": {"a": 5.027, "b": 6.075, "c": 10.253, "beta": 89.97}, "sites": [["Mn", "1a", 0.0213, 0, -0.0004], ["Sn", "1a", 0.3587, 0, 0.4864], ["Sn", "1b", 0.5253, 0.5, 0.0615], ["Sn", "1b", 0.8657, 0.5, 0.5604], ["P", "1a", 0.5523, 0, 0.1876], ["P", "1a", 0.7713, 0, 0.6761], ["P", "1b", 0.0967, 0.5, 0.8861], ["P", "1b", 0.3445, 0.5, 0.3522], ["O", "1a", 0.0462, 0, 0.6095], ["O", "1a", 0.2576, 0, 0.1679], ["O", "1a", 0.6222, 0, 0.3351], ["O", "1a", 0.7992, 0, 0.8209], ["O", "1b", 0.1446, 0.5, 0.7433], ["O", "1b", 0.2606, 0.5, 0.208], ["O", "1b", 0.6413, 0.5, 0.3644], ["O", "1b", 0.7955, 0.5, 0.9175], ["O", "2c", 0.24, 0.3037, 0.9573], ["O", "2c", 0.2113, 0.2967, 0.42], ["O", "2c", 0.5975, 0.192, 0.616], ["O", "2c", 0.6952, 0.2004, 0.1195]], "relaxed_in": "r²SCAN+U (U = 1.7 eV on Mn)", "starting_structure": "a calculated one from the Alexandria database"}, "ground_state": {"method": "r²SCAN+U", "program": "dft", "energy_above_hull_meV_per_atom": 100, "band_gap_eV": 1.4, "band_gap_with_spin_orbit_eV": 1.4, "magnetic_order": "antiferromagnetic"}, "notes_on_the_results": {"notes": ["Spin–orbit coupling doesn't change the gap in r²SCAN+U on this structure, and so is taken not to change HSE06's."]}, "run_times": {"this_property": ["HSE06 single point with band energies (48 atoms, 12 k-points, bands at 4 k-points, spin-polarised): 78 s on 32 vCPUs (AMD EPYC)."]}}